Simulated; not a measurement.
{"formula": "MgScZrS4", "space_group": "Imma", "property": "electric field gradients and quadrupole couplings", "method": {"name": "r²SCAN", "program": "dft", "known_error": "In our tests on 74 crystals, 83 quadrupole couplings of various elements lay typically 10% from the measured ones, and within 25% four times in five, though small ones can be far off."}, "notes": ["The gradients are for atoms at rest. Vzz is the tensor's principal value of largest size. A coupling is the size of eQVzz/h, for the isotope's tabulated quadrupole moment Q (Stone, IAEA, INDC(NDS)-0833, 2021). A site's number counts its element's sites in the structure's order."], "caution": "Some of these results are doubtful; see the notes after them.", "structure": {"cell": {"a": 7.399, "b": 7.638, "c": 10.718}, "sites": [["Mg", "4e", 0, 0.25, 0.6262], ["Sc", "4a", 0, 0, 0], ["Zr", "4c", 0.25, 0.25, 0.25], ["S", "8h", 0, 0.0101, 0.2423], ["S", "8i", 0.2368, 0.25, 0.0083]], "relaxed_in": "r²SCAN", "starting_structure": "a calculated one from the Alexandria database"}, "values": {"sites": {"Mg": {"Vzz_1e21_V_per_m2": -0.17, "asymmetry": 0.13, "isotope": "25Mg", "quadrupole_coupling_size_MHz": 0.814, "highest_NQR_line_MHz": 0.243}, "Sc": {"Vzz_1e21_V_per_m2": -0.52, "asymmetry": 0.33, "Vzz_axis": "at 54° to its shortest bond (to S)", "isotope": "45Sc", "quadrupole_coupling_size_MHz": 2.79, "highest_NQR_line_MHz": 0.59}, "Zr": {"Vzz_1e21_V_per_m2": -2.14, "asymmetry": 0.47, "isotope": "91Zr", "quadrupole_coupling_size_MHz": 9.12, "highest_NQR_line_MHz": 2.63}, "S1": {"Vzz_1e21_V_per_m2": 1.37, "asymmetry": 0.16, "isotope": "33S", "quadrupole_coupling_size_MHz": 2.3, "highest_NQR_line_MHz": 1.16}, "S2": {"Vzz_1e21_V_per_m2": 1.4, "asymmetry": 0.21, "isotope": "33S", "quadrupole_coupling_size_MHz": 2.35, "highest_NQR_line_MHz": 1.19}}}, "ground_state": {"method": "r²SCAN", "program": "dft", "energy_above_hull_meV_per_atom": 47, "magnetic_order": "none"}, "notes_on_the_results": {"notes": ["At Mg, Zr, S1 and S2, a coarser mesh of k-points may change the gradient by up to a quarter, or by 0.04 × 10²¹ V/m² where it is small."]}, "run_times": {"this_property": ["r²SCAN single point with electric field gradients, 2 runs (14 atoms): 13 s (600 k-points) and 15 s (300 k-points) on 16 vCPUs (AMD EPYC)."]}}